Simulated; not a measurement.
{"formula": "TaSnSb", "space_group": "Fddd", "property": "plasma frequency and Fermi velocity", "method": {"name": "r²SCAN", "program": "The DFT code and BoltzTraP2 26.3.1", "known_error": "In our tests on 28 metals, its plasma frequencies missed the measured ones by 13% in the median and were mostly too high, most of all in the magnets Fe and FeSn, at 1.7 and 2.6 times the measured."}, "notes": ["BoltzTraP2 interpolated the bands from 957 irreducible k-points. The sums over the Fermi surface are at 300 K, without spin–orbit coupling. The plasma frequency is Drude's, unscreened. All electrons are taken to have one mean free path λ, which isn't calculated. Correlations that make electrons heavier are left out.", "The remaining notes are on the crystal's structure and ground state.", "r²SCAN puts grey tin, the reference for Sn, about 0.1 eV per atom too far below white tin, the metal (against the real difference in Mehl et al., arXiv:2010.07168). So a metal's formation energy can be about 0.1 eV too high for each Sn atom, as our fit to measured intermetallics also finds, with a wide scatter. That changes its energy above the hull only where elemental Sn is a competing phase."], "structure": {"origin_choice": 2, "cell": {"a": 5.524, "b": 9.858, "c": 19.448}, "sites": [["Ta", "16g", 0.125, 0.125, 0.2515], ["Sn", "16f", 0.125, 0.2937, 0.125], ["Sb", "16g", 0.125, 0.125, 0.5504]], "relaxed_in": "r²SCAN", "starting_structure": "a calculated one from the Alexandria database"}, "values": {"plasma_frequency_eV": 2.92, "rms_fermi_velocity_1e5_m_per_s": 4.2, "resistivity_times_mean_free_path_1e-16_ohm_m2": 26.1, "lowest_plasma_frequency_eV": 2.48, "highest_plasma_frequency_eV": 3.34, "resistivity_times_mean_free_path_along_best_axis_1e-16_ohm_m2": 20.6, "resistivity_times_mean_free_path_along_worst_axis_1e-16_ohm_m2": 37.3}, "ground_state": {"method": "r²SCAN", "program": "dft", "energy_above_hull_meV_per_atom": 55, "magnetic_order": "none"}, "notes_on_the_results": {"notes": ["The plasma frequency is 3.34 eV along a, 2.88 along b and 2.48 along c, with a root mean square of 2.92. On their own k-mesh, these sums have 0.41 states per eV and atom at the Fermi level.", "The resistivity times λ is 20.6 × 10⁻¹⁶ Ω m² along a, 25.3 along b and 37.3 along c, with a harmonic mean of 26.1."]}, "run_times": {"this_property": ["r²SCAN single point with band energies, 7 runs (12 atoms, 160 k-points): from 10 s (bands at 65 k-points) to 36 s (bands at 320 k-points) on 16 vCPUs, summing to 3.1 min.", "BoltzTraP2, band interpolation and Boltzmann transport, 4 runs (12 atoms, 5 bands): from 4 s (65 irreducible k-points) to 6 s (957 irreducible k-points) on 4 vCPUs (Intel Xeon), summing to 18 s.", "Together these used 51 vCPU-minutes."]}}